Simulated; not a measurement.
{"formula": "CaAgHgCl5", "space_group": "C2/c", "property": "electric field gradients and quadrupole couplings", "method": {"name": "r²SCAN+rVV10", "program": "dft", "known_error": "These runs use's own PAW data, which differ from the ground state's."}, "notes": ["The gradients are for atoms at rest. Vzz is the tensor's principal value of largest size. A coupling is the size of eQVzz/h, for the isotope's tabulated quadrupole moment Q (Stone, IAEA, INDC(NDS)-0833, 2021). A site's number counts its element's sites in the structure's order.", "Spin–orbit coupling is left out, which can move the gradients at and beside Hg. In our tests it moved some heavy elements' by next to nothing, and Bi's in Bi₂Se₃ by over half.", "We haven't compared a gradient at Hg with measurement, so the known error doesn't cover it.", "The remaining notes are on the crystal's structure and ground state.", "r²SCAN+rVV10 puts Cu's and Ag's filled d levels too high, so such a compound's gap is typically 1 to 2 eV too narrow, and can close."], "caution": "Some of these results are doubtful; see the notes after them.", "structure": {"cell": {"a": 10.41, "b": 9.875, "c": 10.285, "beta": 117.85}, "sites": [["Ag", "4e", 0, 0.0339, 0.25], ["Ca", "4c", 0.25, 0.25, 0], ["Hg", "4e", 0, 0.425, 0.25], ["Cl", "4e", 0, 0.7843, 0.25], ["Cl", "8f", 0.1104, 0.2185, 0.16], ["Cl", "8f", 0.1994, 0.4753, 0.4883]], "relaxed_in": "r²SCAN+rVV10", "starting_structure": "a calculated one from the Alexandria database"}, "values": {"sites": {"Ag": {"Vzz_1e21_V_per_m2": 11.4, "asymmetry": 0.68}, "Ca": {"Vzz_1e21_V_per_m2": -1.13, "asymmetry": 0.68, "isotope": "43Ca", "quadrupole_coupling_size_MHz": 1.12, "highest_NQR_line_MHz": 0.228}, "Hg": {"Vzz_1e21_V_per_m2": -32.2, "asymmetry": 0.39, "Vzz_axis": "towards a neighbouring Cl", "isotope": "201Hg", "quadrupole_coupling_size_MHz": 301, "highest_NQR_line_MHz": 154}, "Cl1": {"Vzz_1e21_V_per_m2": -8.57, "asymmetry": 0.86, "isotope": "35Cl", "quadrupole_coupling_size_MHz": 16.9, "highest_NQR_line_MHz": 9.45}, "Cl2": {"Vzz_1e21_V_per_m2": -9.13, "asymmetry": 0.24, "isotope": "35Cl", "quadrupole_coupling_size_MHz": 18.0, "highest_NQR_line_MHz": 9.1}, "Cl3": {"Vzz_1e21_V_per_m2": 19.7, "asymmetry": 0.16, "isotope": "35Cl", "quadrupole_coupling_size_MHz": 38.9, "highest_NQR_line_MHz": 19.6}}}, "ground_state": {"method": "r²SCAN+rVV10", "program": "dft", "energy_above_hull_meV_per_atom": 89, "magnetic_order": "none"}, "notes_on_the_results": {"notes": ["Where the asymmetry is near 1, Vzz's sign and axis say little."]}, "run_times": {"this_property": ["r²SCAN+rVV10 single point with electric field gradients (16 atoms, 96 k-points): 66 s on 4 vCPUs (Intel Xeon)."]}}